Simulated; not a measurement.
{"series": "Loss of an alkene from OtBu in MO(OtBu)3, in the gas", "what_changes": "the central atom, M", "about": "These values are gathered from the members' own records, and the series may have further members that aren't given here. A pair of members is compared in the methods that have both. The methods disagree on it if two put it in opposite orders, each by more than any stated margin, and it's otherwise too close to tell if one is within that margin. Signs are counted likewise. A percentage is null where the mean size is within the margin. Agreement between methods doesn't show that they're right.", "quantities": [{"quantity": "the reaction's enthalpy at 298 K, in kJ/mol", "methods_and_checks": ["Single points, in Gaussian bases, on PBE0-D3(BJ) structures, with shared vibrational and spin–orbit terms. CCSD(T) is in a triple-zeta basis, with MP2's correction to quadruple zeta. A member may never have been made. The check that follows covers only the members that are marked as within it. On 16 measured enthalpies of reductive elimination (of H2, CH4, SiH4 or a halogen, mostly from groups 13 and 14), ωB97M-V is off by a mean of 11 kJ/mol (3.7%), and passes the marks that were set beforehand."], "members": [{"member": "VO(OtBu)3", "ωB97M-V": 77.9, "PBE0-D3(BJ)": 83.0, "r²SCAN-D4": 80.9, "ωB97M(2)": 85.1, "CCSD(T)": 83.3}, {"member": "NbO(OtBu)3", "ωB97M-V": 75.6, "PBE0-D3(BJ)": 80.6, "r²SCAN-D4": 77.8, "ωB97M(2)": 80.7, "CCSD(T)": 78.7}], "agreement": {"margin": 4.0, "all methods": {"on_each_member's_sign": {"agree": 2, "disagree": 0}, "on_each_pair's_order": {"agree": 0, "disagree": 0, "too_close_to_tell": 1}}, "PBE0-D3(BJ) against ωB97M-V": {"on_each_member's_sign": {"agree": 2, "disagree": 0}, "on_each_pair's_order": {"agree": 0, "disagree": 0, "too_close_to_tell": 1}, "mean_difference": 5.05, "mean_absolute_difference_as_percent_of_the_mean_size": 6.6, "mean_absolute_difference_in_changes_between_members_as_percent_of_their_mean_size": null}, "r²SCAN-D4 against ωB97M-V": {"on_each_member's_sign": {"agree": 2, "disagree": 0}, "on_each_pair's_order": {"agree": 0, "disagree": 0, "too_close_to_tell": 1}, "mean_difference": 2.6, "mean_absolute_difference_as_percent_of_the_mean_size": 3.4, "mean_absolute_difference_in_changes_between_members_as_percent_of_their_mean_size": null}, "ωB97M(2) against ωB97M-V": {"on_each_member's_sign": {"agree": 2, "disagree": 0}, "on_each_pair's_order": {"agree": 0, "disagree": 0, "too_close_to_tell": 1}, "mean_difference": 6.15, "mean_absolute_difference_as_percent_of_the_mean_size": 8.0, "mean_absolute_difference_in_changes_between_members_as_percent_of_their_mean_size": null}, "CCSD(T) against ωB97M-V": {"on_each_member's_sign": {"agree": 2, "disagree": 0}, "on_each_pair's_order": {"agree": 0, "disagree": 0, "too_close_to_tell": 1}, "mean_difference": 4.25, "mean_absolute_difference_as_percent_of_the_mean_size": 5.5, "mean_absolute_difference_in_changes_between_members_as_percent_of_their_mean_size": null}}}, {"quantity": "the saddle point's enthalpy over the separate reactants at 298 K, in kJ/mol", "methods_and_checks": ["Single points, in Gaussian bases, on PBE0-D3(BJ) structures, with shared vibrational and spin–orbit terms. CCSD(T) is in a triple-zeta basis, with MP2's correction to quadruple zeta. A member may never have been made. The check that follows covers only the members that are marked as within it. A check on 9 measured activation energies (of β-hydride elimination from alkyls of B, Al and Ga, and of the decay of SiH4, Si2H6 and GeH4) missed its marks, as only 5 gave a saddle in PBE0. With ωB97M-V added for such saddles, 9 of the same cases give one, and ωB97M-V is off by a mean of 10 kJ/mol (6.3%), and most on Si2H6, whose saddle lies under its products. Its changes between like molecules are 83% off, and too few are clear for a verdict."], "members": [{"member": "VO(OtBu)3", "ωB97M-V": 217.7, "PBE0-D3(BJ)": 216.5, "r²SCAN-D4": 201.9, "ωB97M(2)": 223.0, "CCSD(T)": 228.9}, {"member": "NbO(OtBu)3", "ωB97M-V": 218.8, "PBE0-D3(BJ)": 213.8, "r²SCAN-D4": 197.8, "ωB97M(2)": 222.0, "CCSD(T)": 228.6}], "agreement": {"margin": 4.0, "all methods": {"on_each_member's_sign": {"agree": 2, "disagree": 0}, "on_each_pair's_order": {"agree": 0, "disagree": 0, "too_close_to_tell": 1}}, "PBE0-D3(BJ) against ωB97M-V": {"on_each_member's_sign": {"agree": 2, "disagree": 0}, "on_each_pair's_order": {"agree": 0, "disagree": 0, "too_close_to_tell": 1}, "mean_difference": -3.1, "mean_absolute_difference_as_percent_of_the_mean_size": 1.4, "mean_absolute_difference_in_changes_between_members_as_percent_of_their_mean_size": null}, "r²SCAN-D4 against ωB97M-V": {"on_each_member's_sign": {"agree": 2, "disagree": 0}, "on_each_pair's_order": {"agree": 0, "disagree": 0, "too_close_to_tell": 1}, "mean_difference": -18.4, "mean_absolute_difference_as_percent_of_the_mean_size": 8.4, "mean_absolute_difference_in_changes_between_members_as_percent_of_their_mean_size": null}, "ωB97M(2) against ωB97M-V": {"on_each_member's_sign": {"agree": 2, "disagree": 0}, "on_each_pair's_order": {"agree": 0, "disagree": 0, "too_close_to_tell": 1}, "mean_difference": 4.25, "mean_absolute_difference_as_percent_of_the_mean_size": 1.9, "mean_absolute_difference_in_changes_between_members_as_percent_of_their_mean_size": null}, "CCSD(T) against ωB97M-V": {"on_each_member's_sign": {"agree": 2, "disagree": 0}, "on_each_pair's_order": {"agree": 0, "disagree": 0, "too_close_to_tell": 1}, "mean_difference": 10.5, "mean_absolute_difference_as_percent_of_the_mean_size": 4.8, "mean_absolute_difference_in_changes_between_members_as_percent_of_their_mean_size": null}}}]}